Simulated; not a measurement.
{"formula": "MnSe2", "space_group": "Pa-3", "property": "relaxed structure and ground state", "method": {"name": "rVV10", "program": "VASP 6.6.1", "in_general": "The crystal is relaxed with density functional theory in VASP, a plane-wave PAW code, using rVV10, a nonlocal van der Waals functional, with spin. DFT starts from a learned potential's guess (PET-MAD or PET-OMat) where that lies near the starting structure, and from the starting structure too where the guess goes far. A few collinear magnetic orders are tried wherever a moment survives, and the relaxation keeps the starting symmetry unless such an order lowers it. All this is at 0 K, for perfectly ordered crystals, without zero-point energy, spin–orbit coupling or a Hubbard U. VASP gives the energies, forces and stresses, and our own optimiser moves the atoms and the cell, with the stress corrected for the finite cutoff.", "caveats": ["This functional's exchange is a GGA's, which makes a magnetic insulator's gap far too narrow, or closes it. In our test rev-vdW-DF2 gave NiCl₂ 1.0 eV, where HSE06 gave 4.2.", "The ground state's runs didn't search the filling of the open d or f shell, so a state of lower energy, perhaps with a gap, may have been missed."]}, "notes": ["This functional's exchange is a GGA's, which makes a magnetic insulator's gap far too narrow, or closes it. In our test rev-vdW-DF2 gave NiCl₂ 1.0 eV, where HSE06 gave 4.2."], "structure": {"cell": {"a": 6.099}, "sites": [["Mn", "4a", 0, 0, 0], ["Se", "8c", 0.367, 0.367, 0.367]], "relaxed_in": "rVV10", "starting_structure": "a measured one from the Crystallography Open Database", "before_relaxation": {"space_group": "Pa-3", "cell": {"a": 6.417}, "sites": [["Mn", "4a", 0, 0, 0], ["Se", "8c", 0.393, 0.393, 0.393]]}}, "values": {"volume_Å3_per_atom": 18.9, "density_g_per_cm3": 6.23, "formation_energy_eV_per_atom": -0.271, "band_gap_eV": 0.0, "magnetic_order": "antiferromagnetic", "net_spin_moment_μB_per_formula_unit": 0.0, "largest_atomic_spin_moment_μB": 2.57}, "measured": ["Measured at an unlisted temperature: a = 6.417 Å (Elliott, Journal of the American Chemical Society, 1937; COD 1010097). Cells that old were often given in kX units, and so may be 0.2% too short. The relaxed volume is 14.1% smaller. In the measured cell, the relaxed fractional coordinates put every atom within 0.29 Å of its measured place. One Se atom's nearest neighbours in the measured crystal include Se at 2.38 Å, and in the relaxed one those two lie 2.81 Å apart."], "notes_on_the_results": {"notes": ["Relaxed MnSe₂: space group Pa-3, 12 atoms in the primitive cell, 18.90 Å³ per atom, 6.23 g/cm³", "Neighbours: Mn has 6 Se at 2.52 Å [MnSe₆ octahedron, angles 84 to 96°]. Se has 3 Mn at 2.52 Å and 1 Se at 2.81 Å.", "DFT ends in this structure both from the starting structure and from a learned potential's guess.", "Formation energy: −0.271 eV per atom, from antiferromagnetic γ-Mn (space group I4/mmm, not its usual form) and trigonal Se (space group P3_121).", "Magnetism: undecided, since the lowest states are too close to rank with confidence. One has a net moment of 3.1 μB per formula unit, and the results here are for another, which is antiferromagnetic, with no net moment. Spins are opposed in 2/3 of the Mn–Mn pairs at 4.31 Å and in 1/3 at 6.10 Å. The moments within atomic spheres, whose radii are about 0.4 of each atom's shortest bond and so grow with it, are Mn ±2.57, Se ±0.02 μB.", "This is the lowest state found from 18 collinear starts. On one structure close to the final one, rougher runs with fewer k-points give the states these energies in meV per Mn, by the share of Mn–Mn pairs that are opposed: this order (2/3 at 4.31 Å and 1/3 at 6.10 Å), −66; 2/3 at 4.31 Å and none at 6.10 Å, −53; half at 4.31 Å and all at 6.10 Å, −22; parallel, 0. With each relaxed and with the full k-points, this state lies 5.1 meV per Mn below parallel spins. The list leaves out further states, from +5.2 up.", "This order strains the crystal by up to 0.2% and shifts atoms by up to 0.01 Å, which is averaged out in the structure above.", "Band gap (rVV10): none, so it is a metal. The density of states at the Fermi level, averaged over about 0.1 eV, is 0.64 per eV per atom."]}, "run_times": {"this_calculation": ["VASP, rVV10 single point, 26 runs (12 atoms): from 47 s (108 k-points, light settings) to 5.3 min (256 k-points, spin-polarised) on 16 vCPUs, summing to 52 min.", "VASP, rVV10 single point, 21 runs (24 atoms, spin-polarised): from 3.1 min (54 k-points, light settings) to 10 min (128 k-points) on 32 vCPUs, summing to 1.9 h.", "The learned potential PET-OMat, finite-difference Hessian to precondition DFT's relaxation, 8 runs: from 8 s (12 atoms) to 10 s (24 atoms) on 4 vCPUs (AMD EPYC), summing to 68 s.", "VASP, rVV10 relaxation, 6 runs (12 atoms, spin-polarised): from 3.7 min (5×5×5 k-mesh, 3 steps) to 22 min (5×5×5 k-mesh, 11 steps) on 16 vCPUs, summing to 56 min.", "VASP, rVV10 relaxation, 2 runs (24 atoms, 48 k-points, spin-polarised): 22 min (5 steps) and 28 min (7 steps) on 32 vCPUs.", "VASP, rVV10 single point with band energies (24 atoms, 128 k-points, bands at 70 k-points, spin-polarised): 17 min on 32 vCPUs (AMD EPYC).", "Together these used 126 vCPU-hours."]}}